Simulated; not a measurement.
{"formula": "Cu3MgFe4O12", "space_group": "Im-3", "property": "optical response and colour of a metal", "method": {"name": "r²SCAN+U (U = 3 eV on Cu and 2.5 eV on Fe)", "program": "dft", "known_error": "In our tests on 21 metals, its reflectance near 633 nm missed the measured one by 4 percentage points in the median, but by 19 to 28 in copper, TiN and AuAl₂, and in an earlier test by 38 in VN."}, "notes": ["The spectrum is that of independent particles, without local fields or spin–orbit coupling. The free electrons' damping isn't calculated, but taken as 0.1 eV. The transitions between bands are smeared by 0.1 eV, and their lifetimes, which would smooth peaks and dips, are left out.", "A reflectance is a flat surface's at normal incidence, and the colour is that of its mirror reflection in daylight. They and ε are means over polarisations. The film is free-standing and has that mean ε, and the sunlight is AM1.5G. The sphere is far smaller than the wavelength, and a value for a range is a mean over photon energy. The dip is the lowest clear local minimum from 390 to 750 nm, and its place is only rough.", "These are the figures of the magnetic order that is given, and can change much with that order. The plasma energy and colour can be far off if the moments are false. Its magnetic order, with its orbitals, has less symmetry than the structure, and so adds to any difference between polarisations. Domains, or warmth, would average that part out.", "The remaining notes are on the crystal's structure and ground state.", "r²SCAN+U can choose the wrong magnetic order, or give one to a crystal that really has none."], "caution": "The crystal's structure or ground state is in some doubt; see the notes after the results.", "values": {"unscreened_plasma_energy_of_free_electrons_eV": null, "lowest_plasmon_eV": null, "interband_onset_eV": null, "reflectance_percent": {"450 nm": 30, "550 nm": 25, "633 nm": 27, "650 nm": 28}, "permittivity_at_633_nm": {"ε1": 4.3, "ε2": 6.3}, "dip_in_reflectance": {"wavelength_nm": 550, "reflectance_percent": 25}, "interband_ε2": {"0.5 eV": 14, "0.75 eV": 8.9, "1 eV": 13, "1.25 eV": 12, "1.5 eV": 7.7, "2 eV": 6.1, "3 eV": 6.9, "5 eV": 3.5}, "colour_CIELAB": {"L*": 58, "a*": 3, "b*": -5, "C*": 6}, "sunlight_absorbed_by_an_opaque_piece_percent": 68, "daylight_through_a_10_nm_film_percent": 56, "width_of_hyperbolic_range_eV": null, "absorption_of_a_small_sphere_in_water_um2_per_um3": {"400 to 700 nm": 15, "700 to 1350 nm": 8.4}, "mean_interband_ε2_from_800_to_2500_nm": 11}, "structure": {"cell": {"a": 7.309}, "sites": [["Cu", "6b", 0, 0.5, 0.5], ["Mg", "2a", 0, 0, 0], ["Fe", "8c", 0.25, 0.25, 0.25], ["O", "24g", 0, 0.168, 0.3096]], "relaxed_in": "r²SCAN+U (U = 3 eV on Cu and 2.5 eV on Fe)", "starting_structure": "a calculated one from the Alexandria database"}, "ground_state": {"method": "r²SCAN+U", "program": "dft", "energy_above_hull_meV_per_atom": 140, "magnetic_order": "ferrimagnetic"}, "notes_on_the_results": {"notes": ["In this method it is a semimetal, whose few free carriers depend on how the Fermi level is smeared. Their plasma energy comes out about 1.0 eV (1.1 at 44° from a, 1.1 at 35° from c and 0.9 at 55° from a), which is too rough to count as a value, and the plasmon gets none either.", "Up to 8 eV, the mean ε₂ of the transitions between bands has local peaks of 14 at 1.1 eV and 8.1 at 4.1 eV. It is already over 1 at 0.3 eV, the lowest energy that is looked at, so no onset is given.", "At 633 nm, depending on the polarisation, the reflectance runs from 25 to 32%, a contrast of 6 points by the unrounded values.", "The absorption of a small sphere of it in water has no strong, clear peak between 0.5 and 5 eV, but rises to 83 μm² per μm³ by 5 eV. The sphere's plasmon needs ε₁ near −3.5 and a small ε₂.", "From 5.15 eV to 5.30 eV, ε₁ is negative for one polarisation and positive for another. But to count as hyperbolic it has to be larger in size than ε₂ in both, and no such range is 0.05 eV wide. Within that stretch it comes nearest at 5.22 eV, where ε is −0.12 + 3.0i at 37° from c and 0.12 + 2.8i at 55° from a.", "The order of its spins splits polarisations that the structure makes alike, so its contrast between polarisations and any hyperbolic range may owe something to that order, and aren't given as values.", "The remaining notes are on the crystal's structure and ground state.", "In its magnetic order, a distortion strains the crystal by up to 0.4% and shifts atoms by up to 0.03 Å, which is averaged out in the structure that is given.", "The crystal comes out as a metal with its U, which suits insulators: a U favours moments, and an order of charges or orbitals that would open a gap can be missed."]}, "run_times": {"this_property": ["r²SCAN+U single point with independent-particle optics (20 atoms, 8×8×8 k-mesh, 194 bands, k·p interpolation between the k-points, spin-polarised): 1.9 min on 16 vCPUs (AMD EPYC)."]}}